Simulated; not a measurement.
{"formula": "Cs6Au2ICl3", "space_group": "C2/m", "property": "electric field gradients and quadrupole couplings", "method": {"name": "r²SCAN+rVV10", "program": "dft", "known_error": "These runs use's own PAW data, which differ from the ground state's."}, "notes": ["The gradients are for atoms at rest. Vzz is the tensor's principal value of largest size. A coupling is the size of eQVzz/h, for the isotope's tabulated quadrupole moment Q (Stone, IAEA, INDC(NDS)-0833, 2021). A site's number counts its element's sites in the structure's order.", "Spin–orbit coupling is left out, which can move the gradients at and beside Au and I. In our tests it moved some heavy elements' by next to nothing, and Bi's in Bi₂Se₃ by over half.", "The remaining notes are on the crystal's structure and ground state.", "In our tests on compounds of Rh, Ir, Pd, Pt or Au with oxygen or a halogen, the gap in r²SCAN+rVV10 was typically 30 to 50% narrower than HSE06's, which may itself be too wide."], "caution": "Some of these results are doubtful; see the notes after them.", "structure": {"cell": {"a": 22.015, "b": 5.022, "c": 10.119, "beta": 104.01}, "sites": [["Cs", "4i", 0.1639, 0, 0.5902], ["Cs", "4i", 0.1746, 0, 0.0805], ["Cs", "4i", 0.4987, 0, 0.2711], ["Au", "4i", 0.3319, 0, 0.6642], ["I", "2a", 0, 0, 0], ["Cl", "2c", 0, 0, 0.5], ["Cl", "4i", 0.3356, 0, 0.1681]], "relaxed_in": "r²SCAN+rVV10", "starting_structure": "a calculated one from the Alexandria database"}, "values": {"sites": {"Cs1": {"Vzz_1e21_V_per_m2": -0.69, "asymmetry": 0.88, "isotope": "133Cs", "quadrupole_coupling_size_MHz": 0.057, "highest_NQR_line_MHz": 0.011}, "Cs2": {"Vzz_1e21_V_per_m2": -2.84, "asymmetry": 0.07, "isotope": "133Cs", "quadrupole_coupling_size_MHz": 0.236, "highest_NQR_line_MHz": 0.051}, "Cs3": {"Vzz_1e21_V_per_m2": 2.61, "asymmetry": 0.3, "isotope": "133Cs", "quadrupole_coupling_size_MHz": 0.217, "highest_NQR_line_MHz": 0.046}, "Au": {"Vzz_1e21_V_per_m2": 1.73, "asymmetry": 0.37, "Vzz_axis": "at 51° to its shortest bond (to Cs)", "isotope": "197Au", "quadrupole_coupling_size_MHz": 22.9, "highest_NQR_line_MHz": 11.7}, "I": {"Vzz_1e21_V_per_m2": -1.63, "asymmetry": 0.42, "isotope": "127I", "quadrupole_coupling_size_MHz": 27.1, "highest_NQR_line_MHz": 7.87}, "Cl1": {"Vzz_1e21_V_per_m2": 0.6, "asymmetry": 0.62, "isotope": "35Cl", "quadrupole_coupling_size_MHz": 1.19, "highest_NQR_line_MHz": 0.632}, "Cl2": {"Vzz_1e21_V_per_m2": -0.46, "asymmetry": 0.05, "isotope": "35Cl", "quadrupole_coupling_size_MHz": 0.916, "highest_NQR_line_MHz": 0.458}}}, "ground_state": {"method": "r²SCAN+rVV10", "program": "dft", "energy_above_hull_meV_per_atom": 72, "magnetic_order": "none"}, "notes_on_the_results": {"notes": ["By Löwdin's projections in the DFT code, Au's d orbitals hold 9.84 electrons, and dxy + dx²−y² − (dxz + dyz)/2 − dz² is +0.01, with z along the axis of Vzz. These counts move charge from anions to cations, so they compare only between sites with like neighbours, and to about 0.03 electron. A positive imbalance makes Vzz more positive, but uneven p orbitals, which aren't counted, often outweigh it.", "The gradient at Au is less sure than the known error says. Those of linear gold(I) were 11 to 38% too small, and those of square-planar gold(III) up to 1.9 mm/s off, most of all where the measured one is near zero.", "Where the asymmetry is near 1, Vzz's sign and axis say little."]}, "run_times": {"this_property": ["r²SCAN+rVV10 single point with electric field gradients (12 atoms, 80 k-points): 45 s on 4 vCPUs (Intel Xeon).", "r²SCAN+rVV10 single point (12 atoms, 80 k-points): 27 s on 16 vCPUs (Intel Xeon).", "Together these used 10 vCPU-minutes."]}}